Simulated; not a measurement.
{"fragment": "Al(CH3)", "formula": "AlCH3", "covered_by": "Al*, 21 in the cell, or 15.3 a nm²", "face": "γ-TiAl(110)", "about": "Part of a network of reactions for the thermal atomic layer deposition of TiAl on itself. The slab was cut from the crystal at rev-vdW-DF2's lattice (a = 2.808, c = 4.064 Å), and is 8.4 Å thick, with its lowest 57% of atoms held and Al outermost. Its indices are those of the usual four-atom cell, whose a is √2 times that one. In rev-vdW-DF2 it had the lowest surface energy, by only 1 to 3%, of 8 endings of 5 low-index faces that aren't polar, each in its smallest cell, at chemical potentials midway between those of the film's equilibria with its two neighbouring solids. In rev-vdW-DF2's tests of this slab with Cl, CO and an adatom, a finer k-mesh than the energies' moved an energy of adsorption by up to 0.02 eV (1.3%), a wider cell (where the site was the same) by 0.02 eV (1.4%), and more held layers by 0.09 eV (6.0%), where the percentages are of those energies' mean size. The film is taken to be this form of the crystal, though it may grow in another, or be amorphous. The clean slab has no moment in rev-vdW-DF2, but r²SCAN+rVV10 has a magnetic state that is 5 meV an atom lower, which isn't used.", "method": "Plane-wave PAW DFT in our DFT code. rev-vdW-DF2 made the structures and vibrations, from starts that learned potentials proposed, and r²SCAN+rVV10, optB88-vdW and RPBE are single points on those structures. optB88-vdW is close kin to rev-vdW-DF2, so their agreement shows little. RPBE has no dispersion, so it binds large fragments too weakly, to the slab and to each other. A star marks what is adsorbed. Energies are electronic, with no zero-point energy unless they say so. PET-MAD ran with D3 dispersion. The slab is Al48Ti36, with its lowest 48 atoms held, in a cell of 1.37 nm² by 27.5 Å, with a dipole correction. Its k-mesh is 2×2 shifted for structures and 3×3 for energies, which are extrapolated from a Gaussian smearing of 0.2 eV. Each energy had a search for lower electronic states. rev-vdW-DF2's also tested for a magnet, and the other methods have spin only where it found one. In a bond or a structure the slab's atoms are marked (s) and the layer's (l), and z is from the slab's highest atom under the layer alone. Atoms count as bonded within 1.22 times the sum of their covalent radii plus 0.1 Å, and hollows of different stacking aren't told apart. Wavenumbers are with the slab held still, so by the reduced mass the stretch of a bond to one of its atoms is too low, by up to about half where that atom is much the lighter. The layer is held still too, so the stretch of a heavy atom's bond to one of its light atoms can be several times too low. The layer serves as the surface. Its atoms stay near their places in the lowest arrangement found in which all touch the slab, and none of the slab's moves by over about 1.8 Å. Each energy is taken against that layer alone. Whatever the equation names is added to the whole layer. Whether such a layer would form, or last at a process's temperature, isn't tested here.", "the_layer_alone_in_rev-vdW-DF2": {"copies_by_their_bonds": {"Al to 4 Al and 1 Ti": 12, "Al to 1 Al": 9}, "contacts_of_bonding_length_between_copies": {"Al–Al": 56}}, "known_errors": ["Against 9 binding energies of H, O and small molecules on Ru, Rh and Ir, derived from measurements, the mean absolute error was 0.33 eV (29% of the mean size) in rev-vdW-DF2, 0.49 (43%) in r²SCAN+rVV10, 0.33 (29%) in optB88-vdW and 0.29 (25%) in RPBE. In rev-vdW-DF2, all of them were too strong. RPBE's error is mostly that of NH₃ and two alkanes, which it binds too weakly or not at all. In rev-vdW-DF2, 7 differences between them of over 0.2 eV (0.61 on average) were 25% off, and 100% had the right sign. So rev-vdW-DF2 missed our pass mark (0.2 eV and 25%, with differences under 50% off and 85% right in sign). Trends between faces are barely tested. No measured case had a halogen, a precursor or a large ligand, or was on Mo or a compound.", "In all 26 whole reactions that were checked against tabulated enthalpies (of metal halides, carbonyls and RuO₄), all four methods put the way from the gaseous precursor to the film too far uphill, by a mean 1.6 to 1.9 eV a molecule (47% to 57% of the mean size). Their spread doesn't show this error, and how it's shared among the steps is unknown.", "That check is of clean faces. Among spectators only two values were checked, water's binding among O on Ru and CO's barrier to burning among O on Rh (with 0.44 of a layer, against the measured 0.5), and the mean absolute error was 0.18 eV (20% of the mean size) in rev-vdW-DF2, 0.33 (37%) in r²SCAN+rVV10, 0.18 (21%) in optB88-vdW and 0.27 (30%) in RPBE. These are too few for a pass.", "A lower arrangement may exist. A fragment that is no step's reactant has seldom had such a start.", "Of 161 random states and tops on covered faces, a search twice as long from another seed found one lower by over 0.1 eV for 29 (18%), by 1.12 eV at most, and only a higher one for 25. It found one for 1 of the 2 that had none.", "In 14 random cases with no spin in the narrower cells, VASP's r²SCAN+rVV10 gave the saddles' heights over their two ends within 0.008 eV of this program's on average (1.0% of their mean size), and 0.04 eV at worst."], "search": "The learned potential PET-MAD relaxed 40 starts, and then 16 changes to the lowest. Another learned potential relaxed the lowest again, with more starts. DFT relaxed 3 of the proposed structures.", "reaction": "Al(solid) + CH4(g) → Al(CH3)* + 0.5 H2(g)", "its_energy_eV": {"covered": {"rev-vdW-DF2": -0.22, "r²SCAN+rVV10": -0.28, "optB88-vdW": -0.27, "RPBE": 0.05, "range": "0.33 eV, 161% of their mean size (0.06 eV without RPBE)", "signs": "differ, but only by RPBE's"}, "clean": {"rev-vdW-DF2": -0.28, "r²SCAN+rVV10": -0.33, "optB88-vdW": -0.35, "RPBE": -0.04}}, "rise_from_the_clean_face_eV": {"rev-vdW-DF2": 0.06, "r²SCAN+rVV10": 0.05, "optB88-vdW": 0.08, "RPBE": 0.09, "range": "0.04 eV, of values near zero (0.03 eV without RPBE)", "signs": "agree"}, "in_rev-vdW-DF2": {"bonded": "Al to 6 Al", "bonded_on_the_clean_face": "Al to 4 Al and 1 Ti", "bonds_to_the_slab_Å": {"Al1–Al(l)": [2.71, 2.79, 2.8, 3.02, 3.05], "Al1–Al(s)": [2.94]}, "own_bonds_Å": {"Al1–C2": 1.98, "C2–H3": 1.1, "C2–H4": 1.1, "C2–H5": 1.1}, "bader_charge_e": 0.06, "bader_charges_e": {"Al1": 0.76, "C2": -0.71, "H3": 0.0, "H4": 0.0, "H5": 0.0}, "work_function_eV": {"the_layer_alone": 4.4, "with_it": 4.42}, "wavenumbers_cm-1": "83 84 106 149 151 175 598 628 642 1154 1388 1392 2928 3005 3012", "structure_Å": "Al1 0.00 0.00 2.90; C2 -0.03 -1.07 4.57; H3 -0.04 -2.15 4.36; H4 0.86 -0.84 5.18; H5 -0.93 -0.82 5.16; Al(s) 0.01 -0.22 -0.03; Al(l) 0.00 2.71 2.84; Al(l) -2.04 -1.69 1.38; Al(l) 2.04 -1.63 1.38; Al(l) 2.03 1.23 1.41; Al(l) -2.01 1.15 1.35"}, "run_times": ["a search for a fragment's layers with the learned potential PET-MAD (114 atoms): 3,559 s on 16 vCPUs (AMD EPYC).", "anneals by molecular dynamics, and relaxations with a learned potential, and not DFT (105 atoms): 98 s on one shared H100.", "relaxations with a learned potential, and not DFT, 2 runs (105 to 110 atoms): 1 to 9 s each on one shared H100.", "rev-vdW-DF2 relaxation of a slab in our DFT code, 7 runs (105 to 110 atoms): 56 to 222 s each on 16 vCPUs (AMD EPYC, Intel Xeon).", "rev-vdW-DF2 single point on a slab in our DFT code, with a search for lower electronic states, 4 runs (105 to 110 atoms): 67 to 637 s each on 16 vCPUs (AMD EPYC, Intel Xeon).", "a search for a fragment's poses with the learned potential PET-MAD (110 atoms): 792 s on 16 vCPUs (Intel Xeon).", "r²SCAN+rVV10 single point on a slab in our DFT code, with a search for lower electronic states, 2 runs (105 to 110 atoms): 162 to 194 s each on 16 vCPUs (AMD EPYC).", "optB88-vdW single point on a slab in our DFT code, with a search for lower electronic states, 2 runs (105 to 110 atoms): 51 to 77 s each on 16 vCPUs (AMD EPYC, Intel Xeon).", "RPBE single point on a slab in our DFT code, with a search for lower electronic states, 2 runs (105 to 110 atoms): 33 to 46 s each on 16 vCPUs (AMD EPYC).", "rev-vdW-DF2 force constants of an adsorbate by finite differences in our DFT code (110 atoms): 1,377 s on 16 vCPUs (Intel Xeon)."]}